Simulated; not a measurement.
{"formula": "Cs2KVF6", "space_group": "R-3m", "property": "surface energy and band edges", "of": {"face": "(1 0 -1 1)", "termination": "half a plane of K, with Cs at 1.32 Å beneath it as cut"}, "method": {"name": "r²SCAN+U (U = 1 eV on V) on a slab, with HSE06 for the band edges that are marked so", "program": "dft", "known_error": "Magnets with a gap are untested, and on ten faces of other crystals ionisation energies were on average 0.8 eV too low in r²SCAN and 0.4 eV off in HSE06, and up to 1.7 and 1.1 too low. No slab in those tests had a U."}, "notes": ["The slab was started in the crystal's magnetic order, and no other was tried at the face.", "The moments are sizes, for each element's outermost atoms, however deep those lie. Each is within a sphere whose radius is about 0.4 of its atom's shortest bond, so a change in that bond at the face changes the value by that alone.", "The cut leaves half of one plane on each side, and a face that ends in a whole plane can have very different values.", "The cut breaks 17.0 Cs–F (3.23 Å) and 8.5 K–F (2.57 Å) bonds per nm², for the two new faces together.", "The slab is bare and stoichiometric. A learned potential (PET-OMat) chose its cut and starting positions, from which r²SCAN+U relaxed it, with its middle held. A reconstruction may have been missed.", "The remaining notes are on the crystal's structure and ground state.", "In our tests on five chlorides and bromides, the gap in r²SCAN with a U was up to 1.5 eV too narrow. We have tested no fluoride, whose gap may be several eV too narrow.", "r²SCAN+U can choose the wrong magnetic order, or give one to a crystal that really has none.", "With a U, an order of the d orbitals can distort a crystal far more than it really does."], "caution": "Some of these results are doubtful; see the notes after them.", "structure": {"cell": {"a": 6.385, "c": 15.72}, "sites": [["Cs", "6c", 0, 0, 0.2492], ["K", "3a", 0, 0, 0], ["V", "3b", 0, 0, 0.5], ["F", "18h", 0.144, 0.856, 0.5719]], "relaxed_in": "r²SCAN+U (U = 1 eV on V)", "starting_structure": "a measured one from the Crystallography Open Database", "slab": {"atoms": 60, "thickness_A": 15.7, "surface_cell": {"a": 6.39, "b": 11.06, "gamma": 90.0}}}, "values": {"surface_energy_J_per_m2": 0.37, "ionisation_energy_eV": 2.8, "electron_affinity_eV": 0.94, "ionisation_energy_hse06_eV": 3.83, "electron_affinity_hse06_eV": 0.15, "gap_at_face_eV": 1.86, "tensile_surface_stress_averaged_over_directions_N_per_m": 0.2, "outer_atoms_move_out_from_slab_middle_A": {"K": -0.11}, "moment_within_spheres_of_topmost_atoms_μB": {"V": 1.51}, "their_moment_within_spheres_in_the_crystal_μB": {"V": 1.55}}, "ground_state": {"method": "r²SCAN+U", "program": "dft", "energy_above_hull_meV_per_atom": 0, "magnetic_order": "ferromagnetic", "kind_of_order_is_decided_in_this_method": false}, "notes_on_the_results": {"notes": ["In HSE06 the crystal and the slab may have their open shells in different states, so its band edges are less sure.", "In the slab's middle, the orbitals that have a U started from the crystal's own filling. Near its faces they went on from a thinner slab's, which had started from that too. The free atoms were slightly shaken. Some or all of the outer V ions ended in another filling than the crystal's. The outer ions' other fillings weren't searched, and one may lie lower.", "The remaining notes are on the crystal's structure and ground state.", "The crystal's structure is within 0.1 Å of space group Fm-3m.", "The crystal's relaxation began in space group Fm-3m with 10 atoms in the primitive cell, and didn't keep that symmetry.", "The magnetic order is undecided, since the lowest states are too close to rank with confidence."]}, "run_times": {"this_property": ["The learned potential PET-OMat, first guess at the structure, which DFT may not use (10 atoms): 9 s on 4 vCPUs (AMD EPYC).", "The learned potential PET-OMat, screening and relaxations of candidate slabs, 3 runs (at most 96 atoms): from 64 s (1 face) to 4.2 min (7 faces) on 16 vCPUs (AMD EPYC), summing to 6.8 min.", "r²SCAN+U relaxation in a fixed cell, 11 runs (spin-polarised): from 24 s (20 atoms, 40 k-points, 5 steps) to 5.5 min (50 atoms, 9 k-points, cell with vacuum, 6 steps) on 16 vCPUs, summing to 26 min.", "r²SCAN+U single point, 2 runs (10 atoms, 96 k-points, spin-polarised): 26 to 37 s each on 4 vCPUs (Intel Xeon).", "r²SCAN+U single point, 14 runs (spin-polarised): from 11 s (30 atoms, 4 k-points, cell with vacuum) to 2.6 min (60 atoms, 12 k-points, cell with vacuum) on 16 vCPUs, summing to 15 min.", "r²SCAN+U single point with band energies, 4 runs (spin-polarised, cell with vacuum): from 85 s (60 atoms, 8 k-points, bands at 17 k-points) to 3.7 min (50 atoms, 16 k-points, bands at 20 k-points) on 16 vCPUs, summing to 10 min.", "r²SCAN+U single point with band energies (10 atoms, 50 k-points, bands at 1 k-point, spin-polarised): 12 s on 4 vCPUs (Intel Xeon).", "HSE06 single point with band energies (10 atoms, 50 k-points, bands at 1 k-point, spin-polarised): 23 s on 16 vCPUs (Intel Xeon).", "HSE06 single point, with its SCF unconverged, 2 runs (40 atoms, 4 k-points, spin-polarised, cell with vacuum): 9.8 to 14 min each on 16 vCPUs (Intel Xeon).", "HSE06 single point, 4 runs (4 k-points, spin-polarised, cell with vacuum): from 5.4 min (30 atoms) to 2.3 h (40 atoms) on 16 vCPUs, summing to 3.6 h.", "Together these used 80 vCPU-hours.", "These runs were for 4 cuts of its faces together."]}}